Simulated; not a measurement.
{"formula": "Pd3Bi2", "space_group": "Ibam", "property": "orbital make-up of the electronic states", "method": {"name": "r²SCAN, with Löwdin's projections of the states", "program": "our DFT code", "known_error": "In our tests on 61 crystals, our DFT code and VASP agreed within 0.05 eV on a centre and 1 point on a share nine times in ten, but another choice of orbitals often changes a share by 10 to 60% of itself, and typically moves a centre by 0.1 eV, or by 0.3 for an early metal's d and 0.7 for a metal's p."}, "notes": ["Our DFT code projects the states on free atoms' orbitals, made orthogonal by Löwdin's method, and our own script averages over energy, so counts and shares are approximate.", "A shell's centre is the mean energy of the middle 80% of its filled states, over all its element's atoms, and its marks are the means around their 10% and 90% points. Its count includes its share of the bonds, so a formally empty shell has one too.", "Energies are from the Fermi level, and states are counted down to −12 eV, or −17 for Bi 6s and Bi 6p. A shell may have gaps between its marks, so its centre is a mean and needn't be a level. Weight in a distant band can pull a mark far out, and the centre too.", "Densities of states are of both spins, and are converged to about 5%, except beside narrow peaks and in dips. Those at the Fermi level are averaged over about 0.1 eV, so beside a steep edge they take in its tail.", "The rest of the states lies in shells that aren't named, such as most elements' outer s, or in no orbital, as between the atoms. Most metals' empty p shells aren't projected on, so their neighbours' counts and shares take in part of that weight.", "These states are calculated without spin–orbit coupling, which would split Bi 6p."], "structure": {"cell": {"a": 6.678, "b": 11.363, "c": 5.437}, "sites": [["Pd", "4a", 0, 0, 0.25], ["Pd", "8j", 0.1423, 0.4032, 0], ["Bi", "8j", 0.2444, 0.1552, 0]], "relaxed_in": "r²SCAN", "starting_structure": "a calculated one from the Alexandria database"}, "values": {"filled_shells": {"Pd 4d": {"electrons_per_atom": 9.4, "centre_eV": -2.93, "lower_mark_eV": -4.6, "upper_mark_eV": -1.5}, "Bi 6s": {"electrons_per_atom": 1.8, "centre_eV": -11.09, "lower_mark_eV": -12.3, "upper_mark_eV": -4.3}, "Bi 6p": {"electrons_per_atom": 3.1, "centre_eV": -3.49, "lower_mark_eV": -5.5, "upper_mark_eV": -0.6}}, "states_at_the_fermi_level_per_eV_per_atom": 0.35, "mean_states_per_eV_per_atom_in_ranges_from_the_fermi_level": {"−1.5 to 0 eV": 0.56, "−0.3 to 0 eV": 0.42, "0 to 0.3 eV": 0.34, "0 to 1.5 eV": 0.41}, "shares_at_the_fermi_level_percent": {"Bi 6p": 50, "Pd 4d": 34, "Bi 6s": 4, "the rest": 12}, "states_at_the_fermi_level_per_eV_per_atom_of_its_element": {"Pd 4d": 0.2, "Bi 6s": 0.035, "Bi 6p": 0.44}}, "ground_state": {"method": "r²SCAN", "program": "our DFT code", "energy_above_hull_meV_per_atom": 17, "magnetic_order": "none"}, "notes_on_the_results": {"notes": ["Within 1.5 eV of the Fermi level the density of states, per eV and atom and averaged over about 0.1 eV, is highest (1.18) at the lower end of that range. Within 1.5 eV of the Fermi level it is lowest (0.32) at +0.10 eV."]}, "run_times": {"this_property": ["Our DFT code, r²SCAN single point with density of states (10 atoms, 7×7×7 k-mesh, 14×14×14 k-mesh for the density of states): 42 s on 16 vCPUs (AMD EPYC)."]}}